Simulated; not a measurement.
{"formula": "Sr4Nb2O9", "space_group": "C2/c", "property": "relaxed structure and formation energy", "method": {"name": "r²SCAN", "program": "dft", "known_error": "On oxides and halides in our tests, it missed measured formation enthalpies by 0.07 eV per atom and volumes by 1% on average. Its competing phases and elements may have used any of our builds. Put on one zero, their energies agreed within 0.13 meV per atom in nine of ten, but about one magnetic run in fifty ended in another state."}, "notes": ["The hull is built from a list of measured and predicted phases of these elements, in the same method. Most of those were relaxed by a learned potential and then loosely by DFT, which in a few left the potential's cell as it was.", "In our tests the cohesive energies of 22 transition metals missed by 0.4 eV per atom on average, and a compound carries its elements' errors in proportion.", "A label such as Sr1 counts that element's sites, in the structure's order.", "The formation energy is relative to fcc Sr (ferromagnetic in r²SCAN, unlike the real metal; the moments lower that metal by about 8 meV per Sr atom), bcc Nb and O₂ molecules.", "In a wide-gap oxide of Ti, V, Nb, Ta, Mo or W, the gap in r²SCAN is typically 0 to 15% below the measured edge of absorption, by our tests."], "caution": "Some of these results are doubtful; see the notes after them.", "values": {"formation_energy_eV_per_atom": -3.176, "energy_above_hull_meV_per_atom": 6, "cohesive_energy_eV_per_atom": 6.22, "band_gap_eV": 3.4, "gap_is_direct": false, "least_direct_gap_eV": 3.42, "density_g_per_cm3": 5.24, "volume_Å3_per_atom": 14.36, "magnetic_order": "none", "dimensions_of_bonding": 3, "is_polar": false, "nearest_neighbours_Å": {"Nb–O": 1.86, "Sr–O": 2.36}, "neighbours": {"Sr1": "6 O (2 at 2.36, 2 at 2.40 and 2 at 2.77 Å) [2 more O at 3.46 Å]", "Sr2": "8 O (6 at 2.49 to 2.54 and 2 at 3.14 Å)", "Sr3": "8 O (7 at 2.43 to 2.85 and 1 at 3.41 Å) and 2 Nb at 3.34 and 3.36 Å [2 more O at 3.65 to 3.74 Å]", "Sr4": "10 O at 2.49 to 3.14 Å [1 more O at 3.39 Å]", "Sr5": "8 O at 2.50 to 2.98 Å [1 more O at 3.13 Å]", "Nb1, Nb2 and Nb3": "6 O at 1.86 to 2.27 Å [NbO₆ octahedron, uneven bonds, angles 79 to 105°]", "O1": "1 Nb at 1.96 Å and 5 Sr (1 at 2.40, 3 at 2.70 to 2.91 and 1 at 3.41 Å)", "O2": "2 Nb at 1.96 and 2.16 Å (168° apart) and 3 Sr (2 at 2.66 and 1 at 2.94 Å)", "O3": "2 Nb at 1.95 and 2.27 Å (161° apart) and 3 Sr (1 at 2.61, 1 at 2.70 and 1 at 2.76 Å)", "O4": "2 Nb at 2.09 and 2.13 Å (174° apart) and 4 Sr (1 at 2.63, 2 at 2.85 and 1 at 3.11 Å)", "O5, O6 and O8": "1 Nb at 1.86 to 1.97 Å and 3 Sr at 2.36 to 2.61 Å", "O7": "1 Nb at 1.98 Å and 4 Sr (3 at 2.43 to 2.77 and 1 at 3.14 Å)", "O9": "1 Nb at 1.94 Å and 4 Sr at 2.49 to 2.98 Å"}, "shortest_distances_of_other_pairs_Å": {"Sr–Sr": 3.59}, "lowest_mixture_of_other_formulas": [{"formula": "Sr6Nb2O11", "space_group": "P1", "share_of_atoms": 0.543, "formation_energy_eV_per_atom": -3.145, "structure_is_from": "Alexandria"}, {"formula": "Sr5Nb4O15", "space_group": "P-3c1", "share_of_atoms": 0.457, "formation_energy_eV_per_atom": -3.215, "structure_is_from": "the Materials Project"}], "energy_above_that_mixture_meV_per_atom": 1}, "structure": {"cell": {"a": 10.271, "b": 17.727, "c": 10.079, "beta": 110.1}, "sites": [["Sr", "4e", 0, 0.2536, 0.25], ["Sr", "4e", 0, 0.6078, 0.25], ["Sr", "8f", 0.1242, 0.2263, 0.6272], ["Sr", "8f", 0.1143, 0.0802, 0.1315], ["Sr", "8f", 0.1373, 0.4257, 0.1251], ["Nb", "4c", 0.25, 0.25, 0], ["Nb", "4e", 0, 0.922, 0.25], ["Nb", "8f", 0.2593, 0.0779, 0.5114], ["O", "8f", 0.127, 0.1521, 0.3947], ["O", "8f", 0.1317, 0.0016, 0.8588], ["O", "8f", 0.0907, 0.075, 0.6094], ["O", "8f", 0.1291, 0.1641, 0.8657], ["O", "8f", 0.2187, 0.312, 0.83], ["O", "8f", 0.1037, 0.4301, 0.5699], ["O", "8f", 0.0812, 0.2922, 0.0234], ["O", "8f", 0.1622, 0.3509, 0.3431], ["O", "8f", 0.1762, 0.4904, 0.8685]], "relaxed_in": "r²SCAN", "before_relaxation": {"source": "a calculated one from the Materials Project", "space_group": "C2/c", "cell": {"a": 10.761, "b": 17.93, "c": 10.448, "beta": 110.87}, "sites": [["Sr", "4e", 0, 0.2477, 0.25], ["Sr", "4e", 0, 0.5764, 0.25], ["Sr", "8f", 0.1058, 0.2344, 0.6366], ["Sr", "8f", 0.1231, 0.0842, 0.1213], ["Sr", "8f", 0.1707, 0.4121, 0.1356], ["Nb", "4c", 0.25, 0.25, 0], ["Nb", "4e", 0, 0.9236, 0.25], ["Nb", "8f", 0.2499, 0.0851, 0.5041], ["O", "8f", 0.0991, 0.1454, 0.3993], ["O", "8f", 0.1138, 0.0063, 0.8779], ["O", "8f", 0.1171, 0.0863, 0.6425], ["O", "8f", 0.1222, 0.1671, 0.8726], ["O", "8f", 0.1261, 0.326, 0.8882], ["O", "8f", 0.1473, 0.4242, 0.6107], ["O", "8f", 0.1476, 0.2485, 0.1241], ["O", "8f", 0.1581, 0.3411, 0.3678], ["O", "8f", 0.1854, 0.4976, 0.8806]]}}, "notes_on_the_results": {"notes": ["DFT reaches this structure both by itself and after a learned potential has taken the relaxation's first steps. No distortion of lower symmetry was looked for, except any that an order of spins or orbitals brings, so the crystal may be unstable against one.", "The crystal's relaxation moved far from the starting structure.", "Through its 6 to 10 O, each Sr shares faces with 0 to 4 Sr and 0 to 4 Nb, edges with 4 to 8 Sr and 0 to 3 Nb, and corners with 2 to 7 Sr and 0 to 6 Nb. Through its 6 O, Nb1 shares edges with 10 Sr, and corners with 2 Sr and 2 Nb (Nb–O–Nb 174°). Through its 6 O, Nb2 shares faces with 6 Sr, edges with 2 Sr, and corners with 6 Nb (Nb–O–Nb 161 to 174°). Through its 6 O, Nb3 shares faces with 4 Sr, edges with 2 Sr, and corners with 6 Sr and 2 Nb (Nb–O–Nb 161 to 168°).", "The crystal lies 6 meV per atom above another structure of this formula, one from the Materials Project in space group P6_3/m. That structure has a formation energy of −3.182 eV per atom and 15.7 Å³ per atom, and is listed with 30 atoms in its primitive cell. On its own mesh of k-points, that structure's gap is 4.3 eV in r²SCAN.", "No moments survive from a start with parallel spins.", "The band gap is indirect, from a point near k = (0.25, 0.92, −0.42) to the zone-boundary point k = (0, 1, 0). At their nearest, the two edges' k-points lie 0.27 Å⁻¹ apart. The least direct gap lies at a point near k = (0.61, 0, −0.6). Here k is in the reciprocal axes of the conventional cell."]}, "run_times": {"relaxation_and_ground_state": ["The learned potential PET-MAD, first guess at the structure, which DFT may not use (60 atoms): 23 s on 4 vCPUs (Intel Xeon).", "r²SCAN single point, 3 runs (60 atoms): from 39 s (60 k-points) to 47 s (18 k-points, spin-polarised) on 16 vCPUs (Intel Xeon), summing to 2.1 min.", "r²SCAN relaxation, 2 runs (60 atoms): 25 s (18 k-points, 6 steps) and 50 s (8 k-points, 13 steps) on 16 vCPUs (Intel Xeon).", "r²SCAN single point with band energies, 3 runs (60 atoms, 18 k-points): from 20 s (bands at 10 k-points) to 58 s (bands at 32 k-points) on 16 vCPUs, summing to 1.9 min.", "Together these used 86 vCPU-minutes."]}}